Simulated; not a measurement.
{"formula": "C14H9ClF2O2S", "space_group": "P-1", "property": "electric field gradients and quadrupole couplings", "method": {"name": "r²SCAN+rVV10", "program": "dft", "known_error": "In our tests on 74 crystals, 83 quadrupole couplings of various elements lay typically 10% from the measured ones, and within 25% four times in five, though small ones can be far off."}, "notes": ["The gradients are for atoms at rest. Vzz is the tensor's principal value of largest size. A coupling is the size of eQVzz/h, for the isotope's tabulated quadrupole moment Q (Stone, IAEA, INDC(NDS)-0833, 2021). A site's number counts its element's sites in the structure's order.", "Our tests had no ²H. Where water or a CH₃, NH₃ or NH₄ group turns, a measured coupling is an average, and can be far smaller.", "The remaining notes are on the crystal's structure and ground state.", "In a crystal of molecules, the gap in r²SCAN+rVV10 was typically 35 to 45% narrower than by G₀W₀ in our tests."], "caution": "Some of these results are doubtful; see the notes after them.", "values": {"sites": {"C1": {"Vzz_1e21_V_per_m2": -2.18, "asymmetry": 0.06}, "C2": {"Vzz_1e21_V_per_m2": 2.17, "asymmetry": 0.13}, "C3": {"Vzz_1e21_V_per_m2": 1.43, "asymmetry": 0.88}, "C4": {"Vzz_1e21_V_per_m2": 4.12, "asymmetry": 0.05}, "C5": {"Vzz_1e21_V_per_m2": -4.16, "asymmetry": 0.96}, "C6": {"Vzz_1e21_V_per_m2": 3.18, "asymmetry": 0.18}, "C7": {"Vzz_1e21_V_per_m2": 2.5, "asymmetry": 0.23}, "C8": {"Vzz_1e21_V_per_m2": -2.02, "asymmetry": 0.27}, "C9": {"Vzz_1e21_V_per_m2": 4.12, "asymmetry": 0.96}, "C10": {"Vzz_1e21_V_per_m2": -3.77, "asymmetry": 0.37}, "C11": {"Vzz_1e21_V_per_m2": 3.35, "asymmetry": 0.21}, "C12": {"Vzz_1e21_V_per_m2": 2.86, "asymmetry": 0.33}, "C13": {"Vzz_1e21_V_per_m2": 2.36, "asymmetry": 0.11}, "C14": {"Vzz_1e21_V_per_m2": 2.51, "asymmetry": 0.24}, "H1": {"Vzz_1e21_V_per_m2": 2.91, "asymmetry": 0.08, "isotope": "2H", "quadrupole_coupling_size_MHz": 0.201, "highest_NQR_line_MHz": 0.155}, "H2": {"Vzz_1e21_V_per_m2": 2.82, "asymmetry": 0.02, "isotope": "2H", "quadrupole_coupling_size_MHz": 0.195, "highest_NQR_line_MHz": 0.148}, "H3": {"Vzz_1e21_V_per_m2": 2.82, "asymmetry": 0.05, "isotope": "2H", "quadrupole_coupling_size_MHz": 0.195, "highest_NQR_line_MHz": 0.149}, "H4": {"Vzz_1e21_V_per_m2": 2.86, "asymmetry": 0.06, "isotope": "2H", "quadrupole_coupling_size_MHz": 0.197, "highest_NQR_line_MHz": 0.151}, "H5": {"Vzz_1e21_V_per_m2": 2.85, "asymmetry": 0.05, "isotope": "2H", "quadrupole_coupling_size_MHz": 0.197, "highest_NQR_line_MHz": 0.15}, "H6": {"Vzz_1e21_V_per_m2": 2.77, "asymmetry": 0.07, "isotope": "2H", "quadrupole_coupling_size_MHz": 0.191, "highest_NQR_line_MHz": 0.147}, "H7": {"Vzz_1e21_V_per_m2": 2.74, "asymmetry": 0.02, "isotope": "2H", "quadrupole_coupling_size_MHz": 0.189, "highest_NQR_line_MHz": 0.143}, "H8": {"Vzz_1e21_V_per_m2": 2.87, "asymmetry": 0.06, "isotope": "2H", "quadrupole_coupling_size_MHz": 0.198, "highest_NQR_line_MHz": 0.152}, "H9": {"Vzz_1e21_V_per_m2": 2.85, "asymmetry": 0.06, "isotope": "2H", "quadrupole_coupling_size_MHz": 0.197, "highest_NQR_line_MHz": 0.151}, "O1": {"Vzz_1e21_V_per_m2": 11.9, "asymmetry": 0.15, "isotope": "17O", "quadrupole_coupling_size_MHz": 7.38, "highest_NQR_line_MHz": 2.2}, "O2": {"Vzz_1e21_V_per_m2": 12.0, "asymmetry": 0.16, "isotope": "17O", "quadrupole_coupling_size_MHz": 7.45, "highest_NQR_line_MHz": 2.22}, "S": {"Vzz_1e21_V_per_m2": -1.23, "asymmetry": 0.15, "isotope": "33S", "quadrupole_coupling_size_MHz": 2.07, "highest_NQR_line_MHz": 1.04}, "Cl": {"Vzz_1e21_V_per_m2": 35.0, "asymmetry": 0.12, "Vzz_axis": "towards a neighbouring C", "isotope": "35Cl", "quadrupole_coupling_size_MHz": 69.1, "highest_NQR_line_MHz": 34.6}, "F1": {"Vzz_1e21_V_per_m2": 27.6, "asymmetry": 0.14}, "F2": {"Vzz_1e21_V_per_m2": 27.7, "asymmetry": 0.15}}}, "structure": {"cell": {"a": 6.825, "b": 7.905, "c": 12.791, "alpha": 98.23, "beta": 93.95, "gamma": 109.53}, "sites": [["C", "2i", 0.0585, 0.0029, 0.3087], ["C", "2i", 0.1209, 0.2572, 0.4621], ["C", "2i", 0.1429, 0.1982, 0.3568], ["C", "2i", 0.1654, 0.8897, 0.299], ["C", "2i", 0.2057, 0.4406, 0.5045], ["C", "2i", 0.2275, 0.0205, 0.9395], ["C", "2i", 0.2345, 0.9102, 0.0137], ["C", "2i", 0.2463, 0.9618, 0.8339], ["C", "2i", 0.2466, 0.33, 0.2988], ["C", "2i", 0.2584, 0.7435, 0.9804], ["C", "2i", 0.2753, 0.7969, 0.8017], ["C", "2i", 0.2814, 0.686, 0.8756], ["C", "2i", 0.3101, 0.571, 0.4468], ["C", "2i", 0.3307, 0.5138, 0.3416], ["H", "2i", 0.0399, 0.1609, 0.5105], ["H", "2i", 0.0878, 0.7478, 0.2626], ["H", "2i", 0.2097, 0.1512, 0.9634], ["H", "2i", 0.2227, 0.9536, 0.0965], ["H", "2i", 0.2921, 0.7555, 0.7195], ["H", "2i", 0.3029, 0.5569, 0.8523], ["H", "2i", 0.3315, 0.9364, 0.3277], ["H", "2i", 0.3763, 0.7137, 0.4836], ["H", "2i", 0.4149, 0.6093, 0.2936], ["O", "2i", 0.2673, 0.2773, 0.7859], ["O", "2i", 0.3222, 0.0465, 0.6472], ["S", "2i", 0.2161, 0.0896, 0.7362], ["Cl", "2i", 0.2633, 0.603, 0.0719], ["F", "2i", 0.187, 0.4933, 0.6073], ["F", "2i", 0.2657, 0.2759, 0.1961]], "relaxed_in": "r²SCAN+rVV10", "starting_structure": "a measured one from the Crystallography Open Database"}, "ground_state": {"method": "r²SCAN+rVV10", "program": "dft", "energy_above_hull_meV_per_atom": 309, "magnetic_order": "none"}, "notes_on_the_results": {"notes": ["By Löwdin's projections, Cl's p orbital along the axis of Vzz holds 1.27 electrons, and the two across it 1.93 each on average. These counts move charge from anions to cations, so they compare only between sites with like neighbours, and to about 0.03 electron. In our tests such counts followed large changes of a gradient, but not always those of about 10%.", "Where the asymmetry is near 1, Vzz's sign and axis say little.", "The remaining notes are on the crystal's structure and ground state.", "Its volume ends 7% smaller than in the measured structure from which it began. The calculation leaves out thermal and zero-point expansion."]}, "run_times": {"this_property": ["r²SCAN+rVV10 single point with electric field gradients (58 atoms, 80 k-points): 44 s on 16 vCPUs (Intel Xeon).", "r²SCAN+rVV10 single point (58 atoms, 80 k-points): 38 s on 16 vCPUs (AMD EPYC).", "Together these used 22 vCPU-minutes."]}}